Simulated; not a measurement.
{"formula": "Sc6CoRh5", "space_group": "Cmmm", "property": "magnetic ordering temperature, exchange couplings and magnons", "method": {"name": "r²SCAN linear response, with a classical Monte Carlo", "program": "The DFT code and UppASD 6.0.2"}, "notes": ["The spins are turned slightly, with all the electrons free to relax, and the energy is mapped on E = −Σ J e·e over pairs of unit vectors, so a positive J favours parallel spins.", "The Curie–Weiss temperature is much rougher than an ordering temperature, and can have the wrong sign where couplings compete.", "A coupling's neighbours are the number of such pairs that an atom of its first site has, on average.", "An element's sites are numbered as they come in the structure.", "The remaining notes are on the crystal's structure and ground state.", "r²SCAN puts the magnetic metals Cr, Fe and Co too low in energy beside many of their compounds, so one that has been made can seem unstable, most of all where that element is among its competing phases.", "r²SCAN can give a metal moments that are too large, or that the real one lacks, and can choose the wrong order."], "caution": "Some of these results are doubtful; see the notes after them.", "values": {"curie_temperature_K": 310, "mean_field_temperature_K": 397, "curie_weiss_temperature_K": 397, "model_keeps_the_order": true, "magnon_bandwidth_meV": 315, "mean_spins_by_hirshfeld_partitioning_μB": {"Co": 1.22}, "chief_couplings": [{"pair": "Co–Co", "distance_Å": 4.52, "neighbours": 2, "J_meV": -1.1}, {"pair": "Co–Co", "distance_Å": 6.41, "neighbours": 2, "J_meV": 19.1}, {"pair": "Co–Co", "distance_Å": 7.15, "neighbours": 4, "J_meV": 1.0}, {"pair": "Co–Co", "distance_Å": 7.85, "neighbours": 4, "J_meV": -0.23}, {"pair": "Co–Co", "distance_Å": 9.6, "neighbours": 4, "J_meV": 13.4}, {"pair": "Co–Co", "distance_Å": 9.6, "neighbours": 8, "J_meV": 0.1}, {"pair": "Co–Co", "distance_Å": 12.82, "neighbours": 2, "J_meV": 3.1}, {"pair": "Co–Co", "distance_Å": 19.2, "neighbours": 4, "J_meV": 1.7}]}, "structure": {"cell": {"a": 4.525, "b": 13.575, "c": 6.41}, "sites": [["Sc", "4k", 0, 0, 0.2465], ["Sc", "8n", 0, 0.3347, 0.248], ["Co", "2b", 0.5, 0, 0], ["Rh", "2c", 0.5, 0, 0.5], ["Rh", "4i", 0, 0.1663, 0], ["Rh", "4j", 0, 0.1672, 0.5]], "relaxed_in": "r²SCAN", "starting_structure": "a calculated one from the Alexandria database"}, "ground_state": {"method": "r²SCAN", "program": "dft", "energy_above_hull_meV_per_atom": 3, "magnetic_order": "ferromagnetic"}, "notes_on_the_results": {"notes": ["In this calculation it is a metal. The moments on Sc1 (0.15 μB) and Sc2 (0.11 μB) count as induced, and not as spins. Induced moments are by Hirshfeld's partitioning. The spins of Co are given the atoms' own moments, by Hirshfeld's partitioning, since the DFT code's figure for the moment that turns with each is much smaller, or of the other sign. The magnons depend on that choice, and are rough.", "All of one atom's couplings add up to: Co +103 meV. The model fades them out between 12 and 24 Å, and each sum is of the faded ones, though the chief couplings are given whole.", "In the model this order is stable against every small turn, so no spiral, canting or other order lies lower.", "The magnons are from linear spin-wave theory without anisotropy, and the stiffness D of ħω = Dq² is 6130 meV Å², the geometric mean of three principal values that run from 5600 to 6800. That is an exchange stiffness A of 5.9 pJ/m. The stiffness is for the crystal's own net moment, which is 0.39 times the sum of the model's spins. With the two so far apart, neither stiffness is given as a value. The higher magnons would be broadened by the electrons' spin flips.", "The response is on a k-mesh of 576 points, with a smearing of 0.1 eV.", "A metal's distant couplings converge slowly. In our test on 142 metals of up to 16 atoms, by the force theorem, a k-mesh 1.5 times as fine, with the couplings faded out by 36 Å, changed the mean-field temperature by a median 1%. It changed those stiffnesses and magnon speeds that we would give as values by a median 3%, and one in ten by over 14%, and it reversed the order's stability against small turns in 9 of the metals."]}, "run_times": {"this_property": ["r²SCAN single point (12 atoms, 72 k-points, spin-polarised, light settings): 16 s on 4 vCPUs (AMD EPYC).", "r²SCAN single point with exchange couplings (12 atoms, 576 k-points, spin-polarised): 8.4 min on 8 vCPUs (Intel Xeon).", "UppASD, classical Heisenberg Monte Carlo temperature scan with the model's ground state and spin waves (1 spin and 151 couplings per cell, supercells of some thousands of spins): 3.6 min on 2 vCPUs (AMD EPYC).", "Together these used 76 vCPU-minutes."]}}